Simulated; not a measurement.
{"formula": "Sc2Cr4Ge5", "space_group": "Ibam", "property": "magnetic ground state among collinear orders", "method": {"name": "r²SCAN", "program": "dft", "known_error": "On metals of V to Ni other than oxides and halides in our tests, it told rightly whether a magnet has a net moment or is an antiferromagnet in 82 of 96, made strong magnets' net moments 14% too large on average, and gave moments to 13 of 22 that have no magnetic order. Its competing phases and elements may have used any of our builds. Put on one zero, their energies agreed within 0.13 meV per atom in nine of ten, but about one magnetic run in fifty ended in another state."}, "notes": ["The moments are spins alone, and a site's is that within a sphere whose radius is about 0.4 of its atom's shortest bond.", "A label such as Cr1 counts that element's sites, in the structure's order.", "r²SCAN puts the magnetic metals Cr, Fe and Co too low in energy beside many of their compounds, so one that has been made can seem unstable, most of all where that element is among its competing phases.", "Plain r²SCAN's moments in the antiferromagnetic metals that we tested were about right where the measured ones are large, but 1 to 2 μB too high where those are about 2 μB or less. Plain r²SCAN also gives moments, small or large, to many metals that have no magnetic order.", "r²SCAN's large moments on Cr made several metals' volumes over 5% too large in our tests."], "caution": "Some of these results are doubtful; see the notes after them.", "structure": {"cell": {"a": 7.904, "b": 16.757, "c": 5.27}, "sites": [["Sc", "8j", 0.1202, 0.1418, 0], ["Cr", "8g", 0, 0.3055, 0.25], ["Cr", "8j", 0.2477, 0.4387, 0], ["Ge", "4a", 0, 0, 0.25], ["Ge", "8j", 0.081, 0.5663, 0], ["Ge", "8j", 0.1991, 0.7923, 0]], "relaxed_in": "r²SCAN", "starting_structure": "a guess, made by putting other elements into another crystal's structure, and relaxing or resizing it with learned potentials"}, "values": {"magnetic_order": "antiferromagnetic", "kind_of_order_is_decided_in_this_method": true, "net_moment_μB_per_formula_unit": 0.0, "site_moments_μB": {"Sc": [0.08, -0.08], "Cr1": [2.86, -2.86], "Cr2": [2.78, -2.78], "Ge3": [0.05, -0.05]}, "list_of_orders": [{"order": "the ground state's order (spins opposed in all of the Cr1–Cr1 pairs at 2.64 Å, half of the Cr1–Cr2 pairs at 3.25 Å, none of the Cr2–Cr2 pairs at 3.34 Å, none of the Cr1–Cr1 pairs at 4.37 Å and none at 6.52 Å)", "energy_meV_per_magnetic_atom": -126}, {"order": "spins opposed in all of the Cr1–Cr1 pairs at 2.64 Å, half of the Cr1–Cr2 pairs at 3.25 Å, none of the Cr2–Cr2 pairs at 3.34 Å, none of the Cr1–Cr1 pairs at 4.37 Å and all at 6.52 Å", "energy_meV_per_magnetic_atom": -123}, {"order": "spins opposed in all of the Cr1–Cr1 pairs at 2.64 Å, half of the Cr1–Cr2 pairs at 3.25 Å, none of the Cr2–Cr2 pairs at 3.34 Å, all of the Cr1–Cr1 pairs at 4.37 Å and none at 6.52 Å", "energy_meV_per_magnetic_atom": -105}, {"order": "parallel spins", "energy_meV_per_magnetic_atom": 0}]}, "ground_state": {"method": "r²SCAN", "program": "dft", "energy_above_hull_meV_per_atom": 8}, "notes_on_the_results": {"notes": ["By their coarse meshes of k-points, the list's energies can be several meV off.", "Spins are opposed in all of the Cr1–Cr1 pairs at 2.64 Å and in half of the Cr1–Cr2 pairs at 3.25 Å.", "This is the lowest state found from 65 collinear starts. The list's distances and energies, per Cr, are from rougher runs with fewer k-points, on one structure close to the final one. With the two compared states relaxed and with the full k-points, this state lies 92 meV per Cr below parallel spins. The list leaves out further states, from −103 up.", "In its magnetic order, a distortion strains the crystal by up to 0.8% and shifts atoms by up to 0.05 Å, which is averaged out in the structure that is given."]}}